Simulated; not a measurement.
{"step": "PF3* → PF2* + F*", "face": "NiAl(100)", "about": "Part of a network of reactions for the thermal atomic layer deposition of NiAl on itself. The slab was cut from the crystal at rev-vdW-DF2's lattice (a = 2.881 Å), and is 8.6 Å thick, with its lowest 57% of atoms held and Al outermost. In rev-vdW-DF2 its surface energy is 26% above that of the lowest face that was tried, (110), at chemical potentials midway between those of the film's equilibria with its two neighbouring solids. In rev-vdW-DF2's tests of this slab with Cl, CO and an adatom, a finer k-mesh than the energies' moved an energy of adsorption by up to 0.02 eV (1.4%), a wider cell (where the site was the same) by 0.007 eV (0.4%), and more held layers by 0.03 eV (1.9%), where the percentages are of those energies' mean size.", "method": "Plane-wave PAW DFT in our DFT code. rev-vdW-DF2 made the structures and vibrations, from starts that learned potentials proposed, and r²SCAN+rVV10, optB88-vdW and RPBE are single points on those structures. optB88-vdW is close kin to rev-vdW-DF2, so their agreement shows little, and RPBE has no dispersion, so it binds large fragments too weakly. A star marks what is adsorbed. Each fragment is alone in its cell on a clean face, where a film that grows is crowded and rough. Energies are electronic, with no zero-point energy unless they say so. The slab is Al48Ni36, with its lowest 48 atoms held, in a cell of 1.00 nm² by 25 Å, with a dipole correction. Its k-mesh is 2×2 shifted for structures and 3×3 shifted for energies, which are extrapolated from a Gaussian smearing of 0.2 eV. Each energy had a search for lower electronic states. rev-vdW-DF2's also tested for a magnet, and the other methods have spin only where it found one. Wavenumbers are with the slab held still, so by the reduced mass the stretch of a bond to one of its atoms is too low, by up to about half where that atom is much the lighter. Reactants and products are each at their lowest found, and apart, from runs that aren't among those timed here. Free molecules and solids were relaxed in rev-vdW-DF2 too, in cells and meshes of their own, and each method has one cutoff for them and the slab. Atoms count as bonded within 1.22 times the sum of their covalent radii plus 0.1 Å, and hollows of different stacking aren't told apart.", "search": "The learned potential PET-MAD began 18 scans and 40 guesses with the bonds half made, and refined the lowest, which it also tried at 24 other places. Another learned potential climbed from 32 copies of the lowest tops. DFT tried 3 of the lowest paths, and a lower one may exist. Moves between sites and conformers are taken to be faster than the step. One calculator jumped between all these structures, which is the likely cause of any warning on its trajectory's energy.", "known_errors": ["Against 15 barriers of small molecules on Ru, Rh, Ir and NiAl, derived from measurements (three are those of functionals that match molecular beams, one of them RPBE), the mean absolute error was 0.41 eV (46% of the mean size) in rev-vdW-DF2, 0.50 (55%) in r²SCAN+rVV10, 0.35 (39%) in optB88-vdW and 0.16 (18%) in RPBE. On average rev-vdW-DF2 put the 7 from the gas 0.56 eV (77%) too low, the 5 splittings on the surface 0.29 eV (31%) too low and the 3 recombinations 0.28 eV (22%) too high. In rev-vdW-DF2, 29 differences between them of over 0.2 eV (0.87 on average) were 58% off, and 86% had the right sign. So rev-vdW-DF2 missed our pass mark (0.2 eV and 25%, with differences under 50% off and 85% right in sign). RPBE met it. Trends between faces are barely tested. No measured case had a halogen, a precursor or a large ligand, or was on Mo or a silicide.", "A random 162 steps were searched again on PET-MAD alone, about three times as hard and from another seed. In rev-vdW-DF2 its top was over 0.1 eV lower (about 14% of a typical barrier) in 24, and that much higher in 11. Only 10 of the lower ones were converged saddles that lead to the products, and those were at most 0.5 eV lower.", "As a test of the program alone, VASP made r²SCAN+rVV10 single points on the same structures for 1099 steps of smaller fragments without spin. Its barriers differed from our DFT code's by a mean 0.004 eV (0.6% of their mean size), and by at most 0.03."], "outcome": "The top is a saddle that was converged on DFT's forces, with a negative curvature along its mode. DFT relaxations from its two sides gave the structures before and after it. Those could stop at 0.05 eV/Å, so either may be a shelf and no true minimum.", "top_above_the_reactants_eV": {"rev-vdW-DF2": 0.07, "r²SCAN+rVV10": 0.1, "optB88-vdW": 0.06, "RPBE": 0.04, "range": "0.06 eV, of values near zero (0.04 eV without RPBE)"}, "top_above_the_free_molecule_eV": {"rev-vdW-DF2": -2.27, "r²SCAN+rVV10": -2.46, "optB88-vdW": -2.36, "RPBE": -1.58, "range": "0.88 eV, 41% of their mean size (0.19 eV without RPBE)", "signs": "agree"}, "rates": {"about": "By transition-state theory, at kT/h over the highest in free energy of the top and the two sides, with no tunnelling, diffusion or count of equivalent paths. Where two fragments meet, a constant is per site, and is to be multiplied by both coverages. The adsorbate's atoms vibrate harmonically on a rigid slab, with imaginary modes and those under 50 cm⁻¹ raised to that, which understates the entropy of what is loosely bound.", "°C": [200, 300, 400], "forward": {"rev-vdW-DF2_zero_point_change_to_the_top_eV": -0.02, "rev-vdW-DF2_prefactor_over_the_top_at_300_°C_per_s": "1.0e+13", "log10_rate_constant_per_s": {"rev-vdW-DF2": [12.5, 12.6, 12.7], "r²SCAN+rVV10": [12.1, 12.3, 12.4], "optB88-vdW": [12.6, 12.7, 12.8], "RPBE": [12.8, 12.9, 12.9], "range": [0.7, 0.6, 0.5], "range_without_RPBE": [0.5, 0.4, 0.4]}}, "backward": {"rev-vdW-DF2_zero_point_change_to_the_top_eV": 0.0, "rev-vdW-DF2_prefactor_over_the_top_at_300_°C_per_s": "6.6e+12", "log10_rate_constant_per_s": {"rev-vdW-DF2": [-6.5, -3.1, -0.7], "r²SCAN+rVV10": [-7.3, -3.8, -1.3], "optB88-vdW": [-7.6, -4.1, -1.5], "RPBE": [-6.2, -2.9, -0.5], "range": [1.4, 1.2, 1.0], "range_without_RPBE": [1.1, 1.0, 0.8]}}, "from_the_gas": {"about": "Of an ideal gas that is trapped at every collision, and then either leaves or takes this step, on 15 sites a nm².", "collisions_per_site_and_s_at_10_Pa": [8600.0, 7800.0, 7200.0], "log10_chance_per_collision": {"rev-vdW-DF2": [0.0, 0.0, 0.0], "r²SCAN+rVV10": [0.0, 0.0, 0.0], "optB88-vdW": [0.0, 0.0, 0.0], "RPBE": [0.0, 0.0, 0.0], "range": [0.0, 0.0, 0.0], "range_without_RPBE": [0.0, 0.0, 0.0]}}}, "in_rev-vdW-DF2": {"apart": {"PF3*": "P to 4 Al; F to 1 Al (×2)", "F*": "F to 1 Al", "PF2*": "F to 1 Al (×2); P to 4 Al"}, "along_the_path": {"before": {"eV_against_the_top_on_the_structures_mesh": -0.05, "parting_P2–F4_Å": 2.05, "bonded": "P to 4 Al; F to 1 Al (×2)"}, "top": {"eV_against_the_top_on_the_structures_mesh": 0.0, "parting_P2–F4_Å": 2.23, "bonded": "P to 4 Al; F to 1 Al (×2)"}, "after": {"eV_against_the_top_on_the_structures_mesh": -2.27, "parting_P2–F4_Å": 3.35, "bonded": "P to 4 Al; F to 2 Al (×2)"}}, "at_the_top": {"bonds_to_the_slab_Å": {"P2–Al(s)": [2.55, 2.55, 2.76, 2.78], "F3–Al(s)": [1.78], "F4–Al(s)": [1.77]}, "own_bonds_Å": {"F1–P2": 1.61, "P2–F3": 2.18, "P2–F4": 2.23}, "bader_charge_e": -2.12, "bader_charges_e": {"F1": -0.77, "P2": 0.35, "F3": -0.84, "F4": -0.85}, "work_function_eV": {"clean": 4.22, "with_it": 4.7}, "largest_move_of_a_slab_atom_Å": 0.13, "wavenumbers_cm-1": "200i 64 92 103 126 132 168 221 285 457 475 730", "structure_Å": "F1 0.00 0.00 3.32; P2 0.01 0.00 1.71; F3 -2.13 -0.42 1.76; F4 2.19 0.42 1.76; Al(s) -2.10 -0.41 -0.02; Al(s) -0.36 1.91 0.06; Al(s) 2.14 0.41 -0.01; Al(s) 0.39 -1.91 0.06"}}, "notes": ["Past the top further bonds part, to give PF* + 2 F*, so the path doesn't end at the equation's products, and any backward rate follows only from detailed balance.", "No barrier was sought between the gas and its adsorbed state."], "run_times": ["a search for a fragment's poses with the learned potential PET-MAD (88 atoms): 751 s on 16 vCPUs (AMD EPYC).", "a search for a step's saddles with the learned potential PET-MAD (88 atoms): 1,078 s on 16 vCPUs (Intel Xeon).", "rev-vdW-DF2 search for a saddle and its ends in our DFT code, with the learned potential PET-MAD choosing the steps, 2 runs (88 atoms): 830 to 937 s each on 16 vCPUs (AMD EPYC, Intel Xeon).", "rev-vdW-DF2 relaxation of a slab in our DFT code (84 atoms): 53 s on 16 vCPUs (Intel Xeon).", "rev-vdW-DF2 single point on a slab in our DFT code, with a search for lower electronic states, 3 runs (84 to 88 atoms): 25 to 516 s each on 16 vCPUs (AMD EPYC, Intel Xeon).", "r²SCAN+rVV10 single point on a slab in our DFT code, with a search for lower electronic states, 2 runs (84 to 88 atoms): 214 to 320 s each on 16 vCPUs (Intel Xeon).", "optB88-vdW single point on a slab in our DFT code, with a search for lower electronic states, 2 runs (84 to 88 atoms): 37 to 73 s each on 16 vCPUs (AMD EPYC, Intel Xeon).", "RPBE single point on a slab in our DFT code, with a search for lower electronic states, 2 runs (84 to 88 atoms): 46 to 58 s each on 16 vCPUs (Intel Xeon).", "searches for saddles and their ends with a learned potential, and not DFT (88 atoms): 27 s on one shared H100.", "rev-vdW-DF2 force constants of an adsorbate by finite differences in our DFT code (88 atoms): 660 s on 16 vCPUs (Intel Xeon)."]}